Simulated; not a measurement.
{"formula": "Cs2TiO2S", "space_group": "Cmcm", "property": "refractive index and optical absorption", "method": {"name": "r²SCAN by independent particles, moved to HSE06's gap, without excitons, local fields, phonons or spin–orbit coupling", "program": "dft", "known_error": "In our tests on 54 crystals with direct gaps over 1.2 eV, it missed the refractive index measured below the gap by 3% on average, while Abbe numbers were about a quarter too high, and absorption near the edge was often only half the measured."}, "notes": ["The onsets share the error of HSE06's gap. In our tests on 25 oxides of early transition metals to which it gave 2 to 4 eV, HSE06 missed the measured gap, mostly an edge of absorption, by 0.4 eV on average, and was usually too wide.", "Coordinates of k are in the reciprocal axes of the conventional cell.", "The remaining notes are on the crystal's structure and ground state.", "The gap in r²SCAN is typically 20 to 30% too narrow, by our tests."], "structure": {"cell": {"a": 11.357, "b": 8.758, "c": 5.604}, "sites": [["Cs", "8g", 0.1733, 0.1615, 0.25], ["Ti", "4c", 0, 0.557, 0.25], ["O", "8e", 0.3907, 0, 0], ["S", "4c", 0, 0.82, 0.25]], "relaxed_in": "r²SCAN", "starting_structure": "a calculated one, made by putting other elements into a structure from the Materials Project or the Crystallography Open Database and relaxing it with the learned potential PET-OMat"}, "values": {"refractive_index_at_long_wavelengths": 2.0, "electronic_permittivity": 4.01, "refractive_index_at_589_nm": 2.07, "refractive_index_at_589_nm_by_polarisation": {"along a": 1.98, "along b": 2.14, "along c": 2.08}, "birefringence_at_long_wavelengths": 0.113, "birefringence_at_589_nm": 0.15, "abbe_number": 21, "onset_of_direct_absorption_at_1_per_μm_eV": 4.35, "onset_above_band_gap_eV": 0.58, "onset_of_direct_absorption_at_10_per_μm_eV": 4.44, "direct_absorption_at_589_nm_per_μm": 0, "efficiency_of_an_ideal_solar_cell_0.5_μm_thick_by_direct_absorption_percent": 0.0}, "ground_state": {"method": "r²SCAN", "program": "dft", "energy_above_hull_meV_per_atom": 0, "magnetic_order": "none"}, "notes_on_the_results": {"notes": ["Every transition is moved up by 0.82 eV, which makes the least direct gap 3.94 eV, as in HSE06. The band gap in HSE06 is 3.77 eV, and without phonons nothing is absorbed between the two.", "The transition across r²SCAN's least direct gap, at the zone-boundary point k = (1, 0, 0), is forbidden or nearly so: its Kane energy 2|p|²/m is under 0.01 eV. The first transition at that point whose mean Kane energy is 1 eV or more lies 0.76 eV higher.", "Direct absorption that is under 1 per μm, but can still matter in a thick piece, begins at the least direct gap of 3.94 eV.", "Some polarisation reaches 1 per μm at 4.32 eV, and at 4.41 eV all of them do, a spread of 0.09 eV. By axis, it is first reached at 4.41 eV along a, 4.32 eV along b and 4.41 eV along c.", "Up to 11 eV, the mean ε₂, smoothed by 0.1 eV, has peaks of 4.1 at 4.8 eV, 5.1 at 6.7 eV and 4.0 at 9.1 eV."]}, "run_times": {"this_property": ["HSE06 single point with band energies (12 atoms, 36 k-points, bands at 4 k-points): 18 s on 16 vCPUs (Intel Xeon).", "r²SCAN single point with independent-particle optics (12 atoms, 75 k-points, 110 bands, k·p interpolation between the k-points): 53 s on 4 vCPUs (Intel Xeon).", "r²SCAN single point with independent-particle optics (12 atoms, 75 k-points, 1 k-point for the optics, 34 empty bands): 21 s on 4 vCPUs (Intel Xeon).", "Together these used 9.7 vCPU-minutes."]}}